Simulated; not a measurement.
{"formula": "Rb3KCu2P2", "space_group": "Pm", "property": "refractive index and optical absorption", "method": {"name": "r²SCAN+rVV10 by independent particles, moved to HSE06's gap, without excitons, local fields, phonons or spin–orbit coupling", "program": "dft", "known_error": "In our tests on 54 crystals with direct gaps over 1.2 eV, it missed the refractive index measured below the gap by 3% on average, while Abbe numbers were about a quarter too high, and absorption near the edge was often only half the measured."}, "notes": ["The onsets share the error of HSE06's gap. In our tests on 80 compounds of Cu or Ag, HSE06 missed the measured gap by 0.35 eV on average, and was usually too narrow.", "The remaining notes are on the crystal's structure and ground state.", "The gap in r²SCAN+rVV10 is typically 20 to 30% too narrow, by our tests."], "caution": "Some of these results are doubtful; see the notes after them.", "structure": {"cell": {"a": 6.143, "b": 5.835, "c": 6.492, "beta": 107.74}, "sites": [["Rb", "1a", 0, 0, 0], ["Rb", "1a", 0.3457, 0, 0.6717], ["Rb", "1b", 0.0758, 0.5, 0.3632], ["K", "1b", 0.7339, 0.5, 0.6878], ["Cu", "2c", 0.5391, 0.2488, 0.1859], ["P", "1a", 0.757, 0, 0.4182], ["P", "1b", 0.33, 0.5, 0.95]], "relaxed_in": "r²SCAN+rVV10", "starting_structure": "a calculated one from the Open Quantum Materials Database"}, "values": {"refractive_index_at_long_wavelengths": 2.41, "electronic_permittivity": 5.79, "refractive_index_at_589_nm": 2.8, "refractive_index_at_589_nm_by_polarisation": {"at 35° from a": 2.43, "at 52° from c": 2.83, "along b": 3.08}, "birefringence_at_long_wavelengths": 0.344, "birefringence_at_589_nm": 0.655, "abbe_number": null, "onset_of_direct_absorption_at_1_per_μm_eV": 2.27, "onset_above_band_gap_eV": 0.41, "onset_of_direct_absorption_at_10_per_μm_eV": 2.62, "direct_absorption_at_589_nm_per_μm": 0.59, "efficiency_of_an_ideal_solar_cell_0.5_μm_thick_by_direct_absorption_percent": 17.9}, "ground_state": {"method": "r²SCAN+rVV10", "program": "dft", "energy_above_hull_meV_per_atom": 3, "magnetic_order": "none"}, "notes_on_the_results": {"notes": ["Every transition is moved up by 0.59 eV, which makes the least direct gap 1.86 eV, as in HSE06. That is also its band gap.", "The transition across r²SCAN+rVV10's least direct gap, at Γ, is weak: its Kane energy 2|p|²/m is 0.24 eV, as a mean over polarisations. The first transition at that point whose mean Kane energy is 1 eV or more lies 0.45 eV higher.", "Direct absorption that is under 1 per μm, but can still matter in a thick piece, begins at the least direct gap of 1.86 eV.", "Some polarisation reaches 1 per μm at 1.91 eV, and at 2.30 eV all of them do, a spread of 0.40 eV. The first polarisation lies at 34° from c and the last at 38° from c, 72° apart.", "Up to 9 eV, the mean ε₂, smoothed by 0.1 eV, has peaks of 7.3 at 3.0 eV and 9.2 at 4.0 eV.", "Light of 589 nm lies above the direct gap, so the index there is the real part of a complex one, which we haven't tested and which can change fast with the wavelength. The mean index rises by 0.5040 from 656 to 486 nm, for an Abbe number of 3.6, which doesn't count, since the crystal absorbs at or near those wavelengths.", "Sunlight (AM1.5G) offers 17.9 mA/cm² above the band gap of 1.86 eV, of which a film 500 nm thick on a mirror, with no reflection at its front, absorbs 12.5. With only the radiative loss of a perfect absorber with that gap, a film's efficiency would be 17.9%."]}, "run_times": {"this_property": ["HSE06 single point with band energies (8 atoms, 72 k-points, bands at 6 k-points): 31 s on 16 vCPUs (Intel Xeon).", "r²SCAN+rVV10 single point with independent-particle optics (8 atoms, 80 k-points, 82 bands, k·p interpolation between the k-points): 50 s on 4 vCPUs (AMD EPYC).", "r²SCAN+rVV10 single point with independent-particle optics (8 atoms, 80 k-points, 1 k-point for the optics, 13 empty bands): 40 s on 4 vCPUs (Intel Xeon).", "Together these used 14 vCPU-minutes."]}}